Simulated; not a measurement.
{"formula": "BeSiAsP", "space_group": "I2_12_12_1", "property": "point defect", "of": {"defect": "Be vacancy"}, "method": {"name": "DD-RSH-CAM supercell at one k-point, with the atoms held where r²SCAN left them after a search in PBEsol, and corrected for its size", "program": "VASP 6.6.1, with our DFT code for the band gap and the permittivities, and pydefect 0.10.1 for the correction"}, "notes": ["Charges from +2 to −2 were calculated, in a supercell of 48 atoms whose images lie 9.8 Å apart. There, at one mean-value k-point, away from Γ, VASP relaxed 30 defect structures with PBEsol, and then, with r²SCAN, the best at each charge that the defect held. A relaxation stops, often at its first step in the second functional, once it is predicted to gain under 4 meV more in the first or 8 meV in the second, and that gain is counted. One that runs out of steps may have up to 50 meV left. The size correction (after Kumagai and Oba) uses a static permittivity of 10.1 to 10.5 by axis.", "The remaining notes are on the crystal's structure and ground state.", "The gap in r²SCAN is typically 20 to 30% too narrow, by our tests."], "caution": "Some of these results are doubtful; see the notes after them.", "structure": {"cell": {"a": 5.221, "b": 5.233, "c": 10.416}, "sites": [["Be", "4c", 0, 0.25, 0.119], ["Si", "4c", 0, 0.25, 0.6213], ["As", "4a", 0.7692, 0, 0.25], ["P", "4b", 0.25, 0.0107, 0]], "relaxed_in": "r²SCAN", "starting_structure": "a calculated one from the Open Quantum Materials Database"}, "values": {"stable_charges": null, "transition_levels": null}, "ground_state": {"method": "r²SCAN", "program": "our DFT code", "energy_above_hull_meV_per_atom": 8, "magnetic_order": "none"}, "notes_on_the_results": {"notes": ["VASP then ran DD-RSH-CAM on five of the defect's structures and on the perfect cell, with the atoms held. Those are the states that were stable in r²SCAN or might become so, and the hybrid hasn't tested any other charge. The valence-band top is the perfect cell's highest level, moved by r²SCAN's step from its k-point to the true top, and the gap of 1.6 eV is DD-RSH-CAM's by our DFT code. DD-RSH-CAM's share of exact exchange falls from 100% at short range to 11% at long range, which is the inverse of the crystal's electronic permittivity, and is half way between at 0.4 Å.", "Its levels in DD-RSH-CAM aren't settled, since at a charge of 0 and −1 a carrier has a wide orbital, which in so small a cell gains up to 0.2 eV too much by exchange with itself.", "Counting from the valence-band top, the study from r²SCAN's energies, in HSE06's gap of 1.5 eV, has (+2/0) at 0.20 eV; (0/−1) at 0.34 eV; (−1/−2) at 0.75 eV. That puts (+2/0) 1.32 eV, (0/−1) 1.18 eV and (−1/−2) 0.78 eV below HSE06's conduction-band bottom.", "These further numbers aren't settled. By DD-RSH-CAM's own states, at +2, +1, 0, −1 and −2, (+2/0) lies 0.07 eV above the valence-band top, (0/−1) lies 0.64 eV above the valence-band top and (−1/−2) lies 0.60 eV below the conduction-band bottom. The energy of so spread a hole depends on the cell. At its one k-point, the perfect crystal's highest filled level lies 0.13 eV below the valence-band top, and the hole gains up to 0.21 eV by exchange with itself.", "Another form of this crystal is 5 meV per atom lower, so this one may be unstable to a distortion that this supercell can't hold."], "on_the_method": {"known_error": "This sort of defect wasn't checked systematically, but donors' levels deeper than 0.1 eV were 0.4 eV from measured ones on average, and anion vacancies' 0.2 eV."}}, "run_times": {"this_property": ["Our DFT code, r²SCAN DFPT permittivity and Born charges with their ground state (8 atoms, 144 k-points, 9×9×9 k-mesh for the density and further k-points of its own for the field's response): 28 s on 16 vCPUs (AMD EPYC).", "Our DFT code, RPA@r²SCAN dielectric matrix at one q-point with its ground state (8 atoms, 9 k-points, 1,277 empty bands, 150 eV screening cutoff): 27 s on 16 vCPUs (AMD EPYC).", "Our DFT code, DD-RSH-CAM single point (8 atoms, 5×5×5 k-mesh): 47 s on 16 vCPUs (AMD EPYC).", "Our DFT code, DD-RSH-CAM's screened stand-in single point with band energies, 2 runs (8 atoms, 5×5×5 k-mesh): 45 s (bands at 1 k-point) and 54 s (bands at 2 k-points) on 16 vCPUs (AMD EPYC).", "Our DFT code, r²SCAN single point (8 atoms, 72 k-points): 6 s on 4 vCPUs (AMD EPYC).", "Our DFT code, HSE06 single point with band energies, 2 runs (8 atoms, 5×5×5 k-mesh): 47 s (bands at 2 k-points) and 49 s (bands at 1 k-point) on 16 vCPUs (AMD EPYC).", "Our DFT code, r²SCAN single point with band energies (8 atoms, 128 k-points, bands at 4 k-points): 9 s on 4 vCPUs (AMD EPYC).", "Our DFT code, r²SCAN DFPT Γ-point phonons, permittivity and Born charges with their ground state (8 atoms, 144 k-points, 9×9×9 k-mesh for the density and further k-points of its own for the field's response): 36 s on 16 vCPUs (AMD EPYC).", "pydefect, finite-size charge corrections, 28 runs: 2 to 3 s each on 4 vCPUs (AMD EPYC), summing to 59 s.", "Its runs, timed or not, include those on the perfect crystal, and the semilocal search for the defect's structures."]}}